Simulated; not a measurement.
{"formula": "LaAgSn2", "space_group": "Cmcm", "property": "Mössbauer parameters", "of": {"nucleus": "119Sn"}, "method": {"name": "r²SCAN", "program": "dft", "known_error": "In our tests its isomer shifts missed 27 measured ones by 0.12 mm/s on average, and its splittings were typically a quarter off, and too large for tin(II)."}, "notes": ["The parameters are for atoms at rest. Velocities are for the γ ray of 23.87 keV. The splitting has the sign of eQVzz, for the excited level's tabulated quadrupole moment Q of −132 mb (Stone, IAEA, INDC(NDS)-0833, 2021). A site's number counts its element's sites in the structure's order.", "The isomer shift is against CaSnO₃ or SnO₂, from the density at the nucleus by a straight line that is fitted to the measured shifts of 27 sites. How well it ranks similar crystals hasn't been tested.", "Spin–orbit coupling is left out, which can move the gradients at and beside Sn. In our tests it moved some heavy elements' by next to nothing, and Bi's in Bi₂Se₃ by over half."], "values": {"sites": {"Sn1": {"isomer_shift_mm_per_s": 1.86, "quadrupole_splitting_mm_per_s": -1.3, "Vzz_1e21_V_per_m2": 15.7, "asymmetry": 0.04, "Vzz_axis": "along b (towards a neighbouring Sn)"}, "Sn2": {"isomer_shift_mm_per_s": 1.95, "quadrupole_splitting_mm_per_s": 1.06, "Vzz_1e21_V_per_m2": -11.8, "asymmetry": 0.71, "Vzz_axis": "along a"}}, "mean_isomer_shift_mm_per_s": 1.91}, "structure": {"cell": {"a": 4.511, "b": 19.942, "c": 4.784}, "sites": [["La", "4c", 0, 0.1024, 0.25], ["Ag", "4c", 0, 0.7464, 0.25], ["Sn", "4c", 0, 0.3254, 0.25], ["Sn", "4c", 0, 0.4646, 0.25]], "relaxed_in": "r²SCAN", "starting_structure": "a guess, made by putting other elements into another crystal's structure, and relaxing or resizing it with learned potentials"}, "ground_state": {"method": "r²SCAN", "program": "dft", "energy_above_hull_meV_per_atom": 90, "magnetic_order": "none"}, "notes_on_the_results": {"notes": ["By Löwdin's projections, Sn1's valence shell holds 1.47 s and 3.17 p electrons, of which the p orbital along the axis of Vzz holds 0.88 electrons, and the two across it 1.15 each on average; Sn2's valence shell holds 1.32 s and 2.85 p electrons, of which the p orbital along the axis of Vzz holds 1.11 electrons, and the two across it 0.87 each on average. These counts move charge from anions to cations, so they compare only between sites with like neighbours, and to about 0.03 electron. In our tests such counts followed large changes of a gradient, but not always those of about 10%. In a few test crystals an s electron was worth about +3.6 mm/s of shift, and a p electron −0.4."]}, "run_times": {"this_property": ["r²SCAN single point with electric field gradients, 2 runs (8 atoms): 16 s (1,080 k-points) and 28 s (1,944 k-points) on 16 vCPUs (AMD EPYC).", "r²SCAN single point (8 atoms, 432 k-points): 35 s on 4 vCPUs (AMD EPYC).", "Together these used 14 vCPU-minutes."]}}